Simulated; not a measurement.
{"formula": "NiPd", "space_group": "R-3m", "property": "relaxed structure and formation energy", "method": {"name": "r²SCAN", "program": "dft", "known_error": "On magnetic metals in our tests, it missed measured formation enthalpies by 0.08 eV per atom and volumes by 2% on average. Its competing phases and elements may have used any of our builds. Put on one zero, their energies agreed within 0.13 meV per atom in nine of ten, but about one magnetic run in fifty ended in another state."}, "notes": ["A learned potential took the relaxation's first steps, and DFT finished it. No distortion of lower symmetry was looked for, except any that an order of spins or orbitals brings, so the crystal may be unstable against one.", "The hull is built from a list of measured and predicted phases of these elements, in the same method. Most of those were relaxed by a learned potential and then loosely by DFT, which in a few left the potential's cell as it was.", "In our tests the cohesive energies of 22 transition metals missed by 0.4 eV per atom on average, and a compound carries its elements' errors in proportion.", "The states at the Fermi level are averaged over about 0.1 eV.", "The formation energy is relative to ferromagnetic fcc Ni and fcc Pd (ferromagnetic in r²SCAN, unlike the real metal; the moments lower that metal by about 10 meV per Pd atom).", "The relaxed crystal is itself among the listed phases, one from the Materials Project.", "r²SCAN can give a metal moments that are too large, or that the real one lacks, and can choose the wrong order."], "values": {"formation_energy_eV_per_atom": 0.034, "energy_above_hull_meV_per_atom": 49, "cohesive_energy_eV_per_atom": 4.34, "band_gap_eV": 0.0, "states_at_fermi_level_per_eV_per_atom": 0.49, "unenhanced_sommerfeld_coefficient_mJ_per_K2_per_mol_of_atoms": 1.16, "density_g_per_cm3": 10.44, "volume_Å3_per_atom": 13.14, "magnetic_order": "ferromagnetic", "kind_of_order_is_decided_in_this_method": true, "net_moment_μB_per_formula_unit": 1.16, "dimensions_of_bonding": 3, "is_polar": false, "nearest_neighbours_Å": {"Ni–Pd": 2.62}, "neighbours": {"Ni": "6 Pd at 2.62 Å and 6 Ni at 2.68 Å [cuboctahedron]", "Pd": "6 Ni at 2.62 Å and 6 Pd at 2.68 Å [cuboctahedron]"}, "lowest_mixture_of_other_formulas": [{"formula": "NiPd3", "space_group": "P4/mmm", "share_of_atoms": 0.667, "formation_energy_eV_per_atom": -0.023, "structure_is_by_analogy": true}, {"formula": "Ni", "share_of_atoms": 0.333}], "energy_above_that_mixture_meV_per_atom": 49}, "structure": {"cell": {"a": 2.68, "c": 12.673}, "sites": [["Ni", "3a", 0, 0, 0], ["Pd", "3b", 0, 0, 0.5]], "relaxed_in": "r²SCAN", "before_relaxation": {"source": "a calculated one from the Materials Project", "space_group": "R-3m", "cell": {"a": 2.683, "c": 12.676}, "sites": [["Ni", "3a", 0, 0, 0], ["Pd", "3b", 0, 0, 0.5]]}}, "notes_on_the_results": {"notes": ["Another structure of this formula, one built by analogy with a form of NiPt, in space group P4/mmm, lies 1 meV per atom above the crystal, which counts as a tie, and its volume is about 2% smaller."]}, "run_times": {"relaxation_and_ground_state": ["r²SCAN single point, 9 runs: from 4 s (2 atoms, 432 k-points, spin-polarised) to 41 s (4 atoms, 1,458 k-points, spin-polarised, light settings) on 4 vCPUs, summing to 2.5 min.", "r²SCAN single point, 3 runs (spin-polarised, light settings): from 11 s to 26 s (both of those: 8 atoms, 784 k-points) on 16 vCPUs (AMD EPYC), summing to 49 s.", "r²SCAN relaxation, 3 runs (spin-polarised): from 23 s (2 atoms, 4,000 k-points, 5 steps) to 31 s (2 atoms, 8,788 k-points, 6 steps) on 4 vCPUs (Intel Xeon), summing to 79 s.", "r²SCAN relaxation, 2 runs (4 atoms, spin-polarised): 15 s (686 k-points, 5 steps) and 29 s (4,563 k-points, 6 steps) on 16 vCPUs.", "r²SCAN single point with band energies (2 atoms, 8,788 k-points, bands at 836 k-points, spin-polarised): 37 s on 4 vCPUs (Intel Xeon Platinum 8375C).", "Together these used 43 vCPU-minutes."]}}